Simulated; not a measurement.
{"formula": "PbF2", "space_group": "Fm-3m", "property": "the thermal expansion, the Grüneisen parameter, and the volume and bulk modulus when warm", "method": {"name": "quasi-harmonic phonons, starting from the crystal as relaxed in r²SCAN", "program": "The DFT code; the learned potential PET-OMAD; the learned potential PET-MAD; the learned potential PET-OMat", "settings": {"functional": "r2SCAN", "axes": false}, "run_in": "r²SCAN", "by_quantity": ["bulk modulus: r²SCAN, Reuss's bound at 300 K", "Grüneisen parameter, linear thermal expansion: r²SCAN, quasi-harmonic to first order, at 300 K", "heat capacity: r²SCAN, quasi-harmonic to first order, at constant pressure, with the electrons' part, if any, at 300 K"], "in_general": "Phonons at a few wavevectors are calculated with the crystal pulled and pushed, after relaxing it in the chosen functional. Grüneisen's relation gives the expansion, at the volume of 0 K. Further anharmonicity and magnetic disorder are left out. For 50 simple crystals at 300 K, PBEsol and r²SCAN were typically 5–10% off measurement, and one time in ten a quarter off (Adachi, 2009; Corruccini and Gniewek, 1961; others). The DFT code gives the forces and stresses. Our own scripts take the compliance and the phonons by finite differences, and sum over the modes. Learned potentials, on structures that they relaxed, usually guide the choice of wavevectors and swelling.", "caveats": ["Learned potentials only chose its wavevectors and screened its stability.", "Here the full approximation takes each frequency as a straight line in the strain. In our test on seven cubic crystals, a fifth to a third of its rise over the first-order value came from that simplification.", "This first-order formula was chosen here over the full quasi-harmonic one because it matched measured expansions better, and this crystal may have been among those compared."]}, "caution": "Some of these results are doubtful; see the notes after them.", "structure": {"cell": {"a": 5.921}, "sites": [["Pb", "4a", 0, 0, 0], ["F", "8c", 0.25, 0.25, 0.25]], "relaxed_in": "r²SCAN", "starting_structure": "a measured one from the Crystallography Open Database"}, "values": {"mean_linear_thermal_expansion_at_300_K_by_r²SCAN_in_10⁻⁶/K": 31.2, "mean_linear_thermal_expansion_from_300_to_1000_K_by_r²SCAN_in_10⁻⁶/K": null, "mean_Grüneisen_parameter_at_300_K_by_r²SCAN": 3.1, "thermal_pressure_coefficient_at_300_K_by_r²SCAN_in_MPa/K": 6.99, "Reuss_bulk_modulus_at_300_K_by_r²SCAN_in_GPa": "68.2 (and 77.3 at 0 K without vibrations)", "heat_capacity_at_constant_pressure_at_300_K_by_r²SCAN_in_J/(K·mol_of_atoms)": 25.7, "volume_at_300_K_with_vibrations_by_r²SCAN_in_Å³_per_atom": "17.83 (and 17.30 without them)", "mean_linear_thermal_expansion_at_300_K_in_the_full_quasi-harmonic_approximation_by_r²SCAN_in_10⁻⁶/K": null, "share_of_the_positive_part_of_the_expansion_at_300_K_that_modes_with_a_negative_Grüneisen_parameter_cancel_by_r²SCAN_in_%": 0}, "notes_on_the_results": {"notes": ["Thermal expansion, quasi-harmonic to first order, in the DFT code with r²SCAN. The phonons are frozen waves at 3 special wavevectors, in supercells of up to 12 atoms, with the crystal pulled and pushed by up to 0.8%. The wavevectors were chosen by the learned potentials PET-OMAD and PET-MAD, which give 30.3 and 27.1 × 10⁻⁶/K for the mean coefficient, on structures that the potentials relaxed and DFT didn't. In our tests such a set typically missed a denser one's mean coefficient by 1%, and one time in ten by 4%.", "At 300 K the mean linear coefficient is 31.2 × 10⁻⁶/K. The mean coefficient is 25.0 at 100 K, 29.9 at 200 K, 31.7 at 400 K and 31.9 at 500 K. By 700 K its mean length has changed by over 1.7%, beyond which this first-order theory isn't trusted. At face value, and if the crystal stays solid, it gives 32.1 at 700 K, 32.2 at 1000 K, 32.2 at 1300 K and an average of 31.9 from 300 to 1000 K, which isn't counted as a result. The modes and the stiffness are kept as at 0 K, so a real crystal's coefficient usually rises further when hot.", "At 300 K the coefficient is the mean Grüneisen parameter, 3.10, times the heat capacity, 2.25 J/(K cm³), over three times the bulk modulus, 74.8 GPa by Reuss's bound, all at the volume that zero-point motion gives at 0 K. The first two multiply to the thermal pressure coefficient, by which the pressure rises at fixed volume: 6.99 MPa/K. The full quasi-harmonic approximation, which lets the crystal soften as it swells, gives 46.7 × 10⁻⁶/K, which differs by over 15%, and so isn't counted as a result. In our test on alkali halides it was, in PBEsol, 30 to 60% above measurement, and in r²SCAN 10 to 25%, while the first-order value was within 10% in both. Here the full approximation takes each frequency as a straight line in the strain. In our test on seven cubic crystals, a fifth to a third of its rise over the first-order value came from that simplification.", "The lowest third of the modes, at 71 cm⁻¹ on average and with 65% of their kinetic energy on Pb, have a Grüneisen parameter of 4.79, and add 16.7 × 10⁻⁶/K to the mean coefficient. For the middle third (132 cm⁻¹, 67% on F) those are 2.73 and 9.3, and for the highest (242 cm⁻¹, 98% on F) 1.64 and 5.2. In our test, a finer set of wavevectors typically moved such a parameter by under 0.1, but by up to 0.4, and a frequency by up to 6%. No mode at these wavevectors has a negative Grüneisen parameter.", "Zero-point motion changes the static crystal's volume by +0.82%, and warming to 300 K by a further +2.20%, which makes 17.83 Å³ per atom. That takes the bulk modulus from the static crystal's 77.3 GPa to 68.2. The heat capacity at 300 K is 23.7 J/(K·mol of atoms) at constant volume, and 25.7 at constant pressure.", "The calculated modes' frequencies follow, in cm⁻¹ at the volume of 0 K, with each one's Grüneisen parameter under an even pressure in brackets. At q = (1/2, 0, 0), which stands for 25.0% of the zone: 2 × 44 (2.92), 94 (1.29), 2 × 97 (6.34), 199 (2.23), 2 × 221 (1.80), 326 (1.19). At q = (1/2, 1/2, 0), which stands for 50.0% of the zone: 46 (4.71), 71 (5.15), 96 (4.88), 101 (2.21), 133 (3.02), 168 (2.44), 208 (1.58), 209 (2.17), 309 (1.31). At W, which stands for 25.0% of the zone: 53 (8.17), 2 × 99 (2.34), 125 (4.39), 151 (3.51), 2 × 154 (2.42), 170 (1.13), 315 (1.32). Here q is in the reciprocal axes of the conventional cell.", "In DFT the crystal is stable at the wavevectors that were calculated, near the volume that zero-point motion gives it, and hasn't been tested elsewhere. It is stable throughout the zone in the learned potentials PET-OMAD, PET-MAD and PET-OMat, on structures that the potentials relaxed and DFT didn't. Left out are defects, melting and other changes of phase, and any anharmonicity beyond the modes' shift with strain."], "on_the_method": {"caveats": ["The wavevectors were chosen by the learned potentials PET-OMAD and PET-MAD, which give 30.3 and 27.1 × 10⁻⁶/K for the mean coefficient, on structures that the potentials relaxed and DFT didn't. In our tests such a set typically missed a denser one's mean coefficient by 1%, and one time in ten by 4%.", "The full quasi-harmonic approximation, which lets the crystal soften as it swells and here, as a simplification, takes each frequency as a straight line in the strain, gives 46.7 × 10⁻⁶/K, which differs by over 15%, and so isn't counted as a result. In our test on alkali halides it was, in PBEsol, 30 to 60% above measurement, and in r²SCAN 10 to 25%, while the first-order value was within 10% in both.", "For the middle third (132 cm⁻¹, 67% on F) those are 2.73 and 9.3, and for the highest (242 cm⁻¹, 98% on F) 1.64 and 5.2. In our test, a finer set of wavevectors typically moved such a parameter by under 0.1, but by up to 0.4, and a frequency by up to 6%."]}}, "run_times": {"this_calculation": ["The learned potential PET-OMAD, relaxation, and quasi-harmonic phonons in supercells (3-atom unit cell): 31 s on 4 vCPUs (AMD EPYC).", "The learned potential PET-MAD, relaxation, and quasi-harmonic phonons in supercells (3-atom unit cell): 34 s on 4 vCPUs (AMD EPYC).", "The learned potential PET-OMat, relaxation, and quasi-harmonic phonons in supercells (3-atom unit cell): 32 s on 4 vCPUs (AMD EPYC).", "r²SCAN single point, 14 runs: from 2 s (3 atoms, 432 k-points) to 28 s (12 atoms, 4×4×4 k-mesh) on 4 vCPUs (Intel Xeon), summing to 2.9 min.", "Together these used 18 vCPU-minutes."]}}